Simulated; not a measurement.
{"formula": "CdAs2", "space_group": "I4_122", "property": "surface energy and band edges", "of": {"face": "(1 0 0)", "termination": "half a plane of Cd, with As at 0.48 Å beneath it as cut"}, "method": {"name": "r²SCAN+rVV10 on a slab, with HSE06 for the band edges that are marked so", "program": "dft", "known_error": "In our tests on ten faces, ionisation energies were on average 0.4 eV off in HSE06 and 0.8 in r²SCAN, and up to 1.1 and 1.7 too low (MgO), and seven faces' affinities 0.3 and 0.4 eV off on average, and up to 0.9 and 1.2; the surface energy is untested."}, "notes": ["The cut leaves half of one plane on each side, and a face that ends in a whole plane can have very different values.", "The cut breaks 10.7 Cd–As (2.70 Å) bonds per nm², for the two new faces together.", "The slab is bare and stoichiometric. A learned potential (PET-OMat) chose its cut and starting positions, from which r²SCAN+rVV10 relaxed it, with its middle held. A reconstruction may have been missed."], "caution": "The crystal's structure or ground state is in some doubt; see the notes after the results.", "values": {"surface_energy_J_per_m2": 0.79, "ionisation_energy_eV": 4.55, "electron_affinity_eV": 3.94, "ionisation_energy_hse06_eV": 4.65, "electron_affinity_hse06_eV": 3.72, "gap_at_face_eV": 0.62, "tensile_surface_stress_averaged_over_directions_N_per_m": 0.2, "outer_atoms_move_out_from_slab_middle_A": {"Cd": -0.56}}, "structure": {"cell": {"a": 7.98, "c": 4.693}, "sites": [["Cd", "4a", 0, 0, 0], ["As", "8f", 0.4397, 0.25, 0.125]], "relaxed_in": "r²SCAN+rVV10", "starting_structure": "a calculated one from the Materials Project", "slab": {"atoms": 72, "thickness_A": 23.9, "surface_cell": {"a": 7.98, "b": 9.39, "gamma": 90.0}}}, "ground_state": {"method": "r²SCAN+rVV10", "program": "dft", "energy_above_hull_meV_per_atom": 0, "magnetic_order": "none"}, "notes_on_the_results": {"notes": ["Another cut of this face gives 0.68 J/m², as the mean of its two sides.", "The remaining notes are on the crystal's structure and ground state.", "At its size, the gap in r²SCAN+rVV10 is typically 20 to 40% too narrow, by our tests, and can be under half the real one."]}, "run_times": {"this_property": ["The learned potential PET-OMat, first guess at the structure, which DFT may not use (6 atoms): 8 s on 4 vCPUs (Intel Xeon).", "The learned potential PET-OMat, screening and relaxations of candidate slabs, 3 runs (at most 128 atoms): from 26 s (1 face) to 3.8 min (13 faces) on 16 vCPUs, summing to 4.7 min.", "r²SCAN+rVV10 single point, 28 runs: from 25 s (12 atoms, 120 k-points) to 26 min (60 atoms, 30 k-points, cell with vacuum) on 16 vCPUs, summing to 2.0 h.", "r²SCAN+rVV10 single point, 4 runs: from 14 s (6 atoms, 240 k-points) to 2.7 min (6 atoms, 1,242 k-points) on 4 vCPUs, summing to 4.3 min.", "r²SCAN+rVV10 single point, 3 runs (cell with vacuum): from 7.2 min (72 atoms, 42 k-points) to 23 min (84 atoms, 30 k-points) on 32 vCPUs (AMD EPYC), summing to 39 min.", "r²SCAN+rVV10 relaxation in a fixed cell, 14 runs (cell with vacuum): from 3.6 min (48 atoms, 10 k-points, 3 steps) to 2.2 h (84 atoms, 12 k-points, 4 steps) on 16 vCPUs, summing to 4.7 h.", "r²SCAN+rVV10 single point with band energies, 5 runs (cell with vacuum): from 6.2 min (48 atoms, 18 k-points, bands at 18 k-points) to 44 min (72 atoms, 12 k-points, bands at 17 k-points) on 16 vCPUs, summing to 94 min.", "r²SCAN+rVV10 single point with band energies (6 atoms, 6×6×6 k-mesh, bands at 1 k-point): 7 s on 4 vCPUs (AMD EPYC).", "HSE06 single point with band energies (6 atoms, 6×6×6 k-mesh, bands at 3 k-points): 2.0 min on 16 vCPUs (AMD EPYC).", "HSE06 single point, 3 runs (cell with vacuum): from 23 min (30 atoms, 12 k-points) to 53 min (36 atoms, 8 k-points) on 16 vCPUs, summing to 1.7 h.", "HSE06 single point, 3 runs (6 k-points, cell with vacuum): from 19 min (48 atoms) to 45 min (60 atoms) on 32 vCPUs (AMD EPYC), summing to 99 min.", "Together these used 236 vCPU-hours.", "These runs were for 6 cuts of its faces together."]}}